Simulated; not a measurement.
{"formula": "Ag2SiSe3", "space_group": "Cmc2_1", "property": "Raman spectrum", "method": {"name": "harmonic modes at Γ, from force constants by displacements in r²SCAN+rVV10, and Born charges and Raman tensors by perturbation theory in r²SCAN, with Placzek's formula for a powder's areas at 532 nm and 300 K, off resonance", "program": "The DFT code, with our own scripts for the modes, their symmetries and their areas", "known_error": "In our tests on 40 insulators, half of 110 measured Raman lines were met within 1.4%, and nine in ten within 7%; the line of largest area was the one that is measured strongest in 8 of 10 crystals (whose spectra we took from memory), and no efficiency was set against a measured one."}, "notes": ["Strongest means of largest area. Widths aren't calculated, and a narrow line may stand taller.", "Only a few kinds of bond are examined in naming a mode's motion, so it may also stretch others.", "Stability away from Γ wasn't calculated.", "The remaining notes are on the crystal's structure and ground state.", "r²SCAN+rVV10 puts Cu's and Ag's filled d levels too high, so such a compound's gap is typically 0.6 to 1.1 eV too narrow, and can close."], "caution": "Some of these results are doubtful; see the notes after them.", "structure": {"cell": {"a": 11.922, "b": 7.333, "c": 6.635}, "sites": [["Ag", "8b", 0.1435, 0.1347, 0], ["Si", "4a", 0, 0.3433, 0.4625], ["Se", "4a", 0, 0.3645, 0.8232], ["Se", "8b", 0.1601, 0.2025, 0.3851]], "relaxed_in": "r²SCAN+rVV10", "starting_structure": "a calculated one, made by putting other elements into a structure from the Materials Project or the Crystallography Open Database and relaxing it with the learned potential PET-OMat"}, "values": {"lines_allowed_by_symmetry": 33, "strongest_line_cm-1": 204, "strongest_line_percent_of_area": 35, "strongest_line_efficiency_1e-9_per_cm_per_sr": 3600, "total_efficiency_1e-9_per_cm_per_sr": 10000, "lines": [{"frequency_cm-1": 17, "symmetry": "A2", "area_percent_of_strongest": null, "kinetic_energy_and_motion": "Ag 78%, Se 22%"}, {"frequency_cm-1": 25, "symmetry": "A1", "area_percent_of_strongest": null, "kinetic_energy_and_motion": "Ag 65%, Se 33%"}, {"frequency_cm-1": 29, "symmetry": "A2", "area_percent_of_strongest": null, "kinetic_energy_and_motion": "Ag 70%, Se 30%"}, {"frequency_cm-1": 38, "symmetry": "B2", "area_percent_of_strongest": null, "kinetic_energy_and_motion": "Ag 84%, Se 15%"}, {"frequency_cm-1": 39, "symmetry": "B1", "area_percent_of_strongest": null, "kinetic_energy_and_motion": "Ag 68%, Se 32%"}, {"frequency_cm-1": 42, "symmetry": "A1", "area_percent_of_strongest": null, "kinetic_energy_and_motion": "Ag 86%"}, {"frequency_cm-1": 51, "symmetry": "B1", "area_percent_of_strongest": 4, "kinetic_energy_and_motion": "Ag 69%, Se 26%"}, {"frequency_cm-1": 58, "symmetry": "B2", "area_percent_of_strongest": 10, "kinetic_energy_and_motion": "Ag 77%, Se 19%"}, {"frequency_cm-1": 74, "symmetry": "A2", "area_percent_of_strongest": 2, "kinetic_energy_and_motion": "Ag 66%, Se 28%"}, {"frequency_cm-1": 77, "symmetry": "B1", "area_percent_of_strongest": 16, "kinetic_energy_and_motion": "Ag 58%, Se 38%"}, {"frequency_cm-1": 100, "symmetry": "A1", "area_percent_of_strongest": 4, "kinetic_energy_and_motion": "Se 45%, Ag 40%, Si 15%"}, {"frequency_cm-1": 100, "symmetry": "A2", "area_percent_of_strongest": 7, "kinetic_energy_and_motion": "Se 64%, Ag 30%"}, {"frequency_cm-1": 115, "symmetry": "A2", "area_percent_of_strongest": 2, "kinetic_energy_and_motion": "Se 93%"}, {"frequency_cm-1": 117, "symmetry": "B2", "area_percent_of_strongest": 1, "kinetic_energy_and_motion": "Ag 50%, Se 42%"}, {"frequency_cm-1": 120, "symmetry": "B1", "area_percent_of_strongest": "<1", "kinetic_energy_and_motion": "Se 87%"}, {"frequency_cm-1": 143, "symmetry": "A1", "area_percent_of_strongest": 2, "kinetic_energy_and_motion": "Se 59%, Ag 30%"}, {"frequency_cm-1": 157, "symmetry": "B2", "area_percent_of_strongest": 6, "kinetic_energy_and_motion": "Se 79%, Ag 19%"}, {"frequency_cm-1": 160, "symmetry": "A2", "area_percent_of_strongest": 6, "kinetic_energy_and_motion": "Se 77%, Ag 23%"}, {"frequency_cm-1": 161, "symmetry": "B1", "area_percent_of_strongest": 9, "kinetic_energy_and_motion": "Se 79%, Ag 20%"}, {"frequency_cm-1": 163, "symmetry": "A1", "area_percent_of_strongest": 40, "kinetic_energy_and_motion": "Se 81%, Ag 17%"}, {"frequency_cm-1": 170, "symmetry": "B2", "area_percent_of_strongest": 5, "kinetic_energy_and_motion": "Se 82%, Ag 15%"}, {"frequency_cm-1": 170, "symmetry": "A2", "area_percent_of_strongest": 4, "kinetic_energy_and_motion": "Se 70%, Ag 28%"}, {"frequency_cm-1": 176, "symmetry": "B1", "area_percent_of_strongest": "<1", "kinetic_energy_and_motion": "Se 71%, Ag 28%"}, {"frequency_cm-1": 178, "symmetry": "B2", "area_percent_of_strongest": 7, "kinetic_energy_and_motion": "Se 88%"}, {"frequency_cm-1": 179, "symmetry": "A1", "area_percent_of_strongest": 19, "kinetic_energy_and_motion": "Se 80%, Ag 16%"}, {"frequency_cm-1": 204, "symmetry": "A1", "area_percent_of_strongest": 100, "kinetic_energy_and_motion": "Se 94%"}, {"frequency_cm-1": 224, "symmetry": "B2", "area_percent_of_strongest": "<1", "kinetic_energy_and_motion": "Se 95%"}, {"frequency_cm-1": 308, "symmetry": "A1", "area_percent_of_strongest": 2, "kinetic_energy_and_motion": "Si 72%, Se 28%; stretches Si–Se"}, {"frequency_cm-1": 336, "symmetry": "B2", "area_percent_of_strongest": 3, "kinetic_energy_and_motion": "Si 84%, Se 16%; stretches Si–Se"}, {"frequency_cm-1": 393, "symmetry": "B2", "area_percent_of_strongest": 8, "kinetic_energy_and_motion": "Si 84%, Se 16%; stretches Si–Se"}, {"frequency_cm-1": 396, "symmetry": "A1", "area_percent_of_strongest": 25, "kinetic_energy_and_motion": "Si 80%, Se 20%; stretches Si–Se"}, {"frequency_cm-1": 452, "symmetry": "B1", "area_percent_of_strongest": 1, "kinetic_energy_and_motion": "Si 81%, Se 19%; stretches Si–Se"}, {"frequency_cm-1": 457, "symmetry": "A2", "area_percent_of_strongest": 2, "kinetic_energy_and_motion": "Si 83%, Se 17%; stretches Si–Se"}], "optical_modes_by_where_symmetry_allows_them": {"Raman": "8A2", "Raman and infrared": "9A1 + 7B1 + 9B2"}, "mean_electronic_permittivity": 7.59}, "ground_state": {"method": "r²SCAN+rVV10", "program": "dft", "energy_above_hull_meV_per_atom": 40, "magnetic_order": "none"}, "notes_on_the_results": {"notes": ["Its lines under 50 cm⁻¹ aren't counted among the strongest, in the shares or in the efficiencies. They lie close to the laser's own line, and their areas go nearly as the inverse square of an unsure frequency. As calculated, and in percent of the strongest line above 50 cm⁻¹, those areas are 15 at 17, 11 at 25, under 1 at 29, 3 at 38, 10 at 39 and 10 at 42 cm⁻¹.", "In the vibration at 204 cm⁻¹, with the largest move of an atom taken as 0.1 Å, the first-order changes of length include +0.05 to +0.09 Å for Si–Se (2.23 to 2.40 Å long, and changing most at 2.40) and −0.08 to +0.01 Å for Ag–Se (2.59 to 2.74 Å long, and changing most at 2.67).", "For the three strongest lines above 50 cm⁻¹, the sites with at least 15% of the kinetic energy are: Se2 (50%) and Se1 (43%) in the A1 line at 204 cm⁻¹; Se2 (67%) and Ag (17%) in the A1 line at 163 cm⁻¹; Si (80%) and Se2 (17%) in the A1 line at 396 cm⁻¹. An element's sites are numbered in the structure's order.", "With a least direct gap of only 1.24 eV in r²SCAN+rVV10, the Raman strengths are rough, and in our test a gap of 1.2 eV gave ZnO the wrong strongest line. They grow fast as a gap narrows, so any error in the gap shows in them, and a laser of 2.33 eV that is near the real gap, or above it, gives other strengths, by resonance.", "The lowest frequency is too near zero to tell whether the crystal would distort, since for such a vibration a real one under 20 cm⁻¹ can't be told from an imaginary one.", "Polar modes are given at their transverse frequencies, with only the Raman area that is scattered within about 15 cm⁻¹ of those. Their longitudinal and oblique waves scatter at other frequencies, up to 472 cm⁻¹, and are left out of the lines, the total and the shares.", "The remaining notes are on the crystal's structure and ground state.", "Another structure of this formula, one built by analogy with a form of Ag₂SiS₃, in space group P2_1/c, lies 18 meV per atom below the crystal."]}, "run_times": {"this_property": ["r²SCAN+rVV10 finite-difference Γ-point phonons with their ground state (12 atoms, 96 k-points): 2.5 min on 16 vCPUs (AMD EPYC).", "r²SCAN DFPT permittivity and Born charges with their ground state (12 atoms, 96 k-points, 600-point k-mesh for the density and further k-points of its own for the field's response): 4.4 min on 16 vCPUs (AMD EPYC).", "r²SCAN DFPT Raman tensors and χ⁽²⁾ with their ground state (12 atoms, 4×4×4 k-mesh, 8×8×8 k-mesh for the density and further k-points of its own for the field's response): 20 min on 16 vCPUs (Intel Xeon).", "Together these used 7.2 vCPU-hours."]}}